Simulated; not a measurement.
{"formula": "Rb2RuCl2F4", "space_group": "C2/m", "property": "magnetic ground state among collinear orders", "method": {"name": "r²SCAN+rVV10", "program": "dft", "known_error": "On insulators without a U in our tests, it told rightly whether a magnet has a net moment or is an antiferromagnet in 124 of 135, missed measured ordered moments by 0.4 μB on average, and gave an order to 9 of 22 that really have none. Its competing phases and elements may have used any of our builds. Put on one zero, their energies agreed within 0.13 meV per atom in nine of ten, but about one magnetic run in fifty ended in another state."}, "notes": ["The moments are spins alone, and a site's is that within a sphere whose radius is about 0.4 of its atom's shortest bond. That holds only a third to three quarters of a 4d or 5d ion's spin.", "A label such as F1 counts that element's sites, in the structure's order.", "Without a U, the gap in r²SCAN+rVV10 of a compound with moments on an open d shell can be several times too narrow."], "caution": "Some of these results are doubtful; see the notes after them.", "values": {"magnetic_order": "antiferromagnetic", "kind_of_order_is_decided_in_this_method": false, "net_moment_μB_per_formula_unit": 0.0, "site_moments_μB": {"Ru": [1.15, -1.15], "F1": [0.1, -0.1], "F2": [0.04, -0.04]}, "list_of_orders_from_another_structure_or_filling": [{"order": "the ground state's order (spins opposed in half of the Ru–Ru pairs at 6.20 Å and half at 6.61 Å)", "energy_meV_per_magnetic_atom": -100}, {"order": "spins opposed in half of the Ru–Ru pairs at 6.20 Å and all at 6.61 Å", "energy_meV_per_magnetic_atom": -99}, {"order": "parallel spins", "energy_meV_per_magnetic_atom": 0}, {"order": "spins opposed in all of the Ru–Ru pairs at 6.20 Å and none at 6.61 Å", "energy_meV_per_magnetic_atom": 41}]}, "structure": {"cell": {"a": 9.093, "b": 8.286, "c": 6.639, "beta": 133.12}, "sites": [["Rb", "4g", 0, 0.2486, 0], ["Ru", "2c", 0, 0, 0.5], ["Cl", "4h", 0, 0.2818, 0.5], ["F", "4i", 0.1663, 0, 0.4238], ["F", "4i", 0.2339, 0, 0.8974]], "relaxed_in": "r²SCAN+rVV10", "starting_structure": "a calculated one, made by putting other elements into a structure from the Materials Project or the Crystallography Open Database and relaxing it with the learned potential PET-OMat"}, "ground_state": {"method": "r²SCAN+rVV10", "program": "dft", "energy_above_hull_meV_per_atom": 25}, "notes_on_the_results": {"notes": ["By their coarse meshes of k-points, the list's energies can be several meV off.", "The crystal's relaxation began in space group I4/m with 9 atoms in the primitive cell, and didn't keep that symmetry.", "The magnetic order is undecided, since the lowest states are too close to rank with confidence. One of them has a net moment of 2.0 μB per formula unit, and the values are for another. Spins are opposed in half of the Ru–Ru pairs at 6.15 Å and in half at 6.38 Å. The spins form alternating (−1 1 1) layers, 5.2 Å apart. With its spins parallel, the net moment is 2.00 μB per formula unit, which counts the spin outside the spheres too.", "This is the lowest state found from 11 collinear starts. The list's distances and energies, per Ru, are from rougher runs with fewer k-points, on the structure to which parallel spins first relaxed. With the two compared states relaxed and with the full k-points, this state lies 0.9 meV per Ru below parallel spins. The list leaves out the state without moments, which lies at +827. In the list, the states at 0 and +41 are metals.", "Parallel spins gain 118 meV per Ru on leaving the crystal's symmetry, under which the electrons share a degenerate level's orbitals equally. That comes from filling some of those orbitals rather than others, together with the distortion, and mostly from the filling if the atoms hardly move. The comparison of the orders allows for it.", "The list is from before parallel spins gained 118 meV per Ru, so its differences hold much of that gain, and aren't couplings of the spins.", "The ground state leaves out spin–orbit coupling, which is strong on Ru, and can change or remove the moments, and with them the order and any gap."]}}